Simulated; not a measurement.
{"formula": "In3AsSe6", "space_group": "P-1", "property": "point defect", "of": {"defect": "Se on As's site"}, "method": {"name": "r²SCAN+rVV10 supercell at one k-point, searched from several starting structures in PBEsol, corrected for its size, and set against HSE06's band edges", "program": "VASP 6.6.1, with our DFT code for the band edges and the permittivity, and pydefect 0.10.1 for the correction", "known_error": "This sort of defect wasn't checked systematically, but donors' levels deeper than 0.1 eV were 0.4 eV from measured ones on average, and anion vacancies' 0.6 eV; formation energies were 0.5 eV off for Schottky and Frenkel pairs, nearly all in halides, and a like calculation of neutral oxygen vacancies was 0.8 eV off."}, "notes": ["Charges from +1 to −1 were calculated, in a supercell of 60 atoms whose images lie 12.1 Å apart. There, at one mean-value k-point, away from Γ, VASP relaxed eleven defect structures with PBEsol, and then, with r²SCAN+rVV10, the best at each charge that the defect held. A relaxation stops, often at its first step in the second functional, once it is predicted to gain under 4 meV more in the first or 8 meV in the second, and that gain is counted. One that runs out of steps may have up to 50 meV left. The size correction (after Kumagai and Oba) uses a static permittivity of 13.2 to 18.9 by axis.", "Only the nearest neighbours are listed, so longer bonds may be left out."], "caution": "Some of these results are doubtful; see the notes after them.", "values": {"host_band_gap_eV": 1.41, "stable_charges": null, "transition_levels": [{"charges": "+1/0", "above_valence_band_eV": null, "below_conduction_band_eV": null}, {"charges": "0/-1", "above_valence_band_eV": null, "below_conduction_band_eV": null}], "formation_energy_with_fermi_level_at_valence_band_top_eV": {"+1": 0.14, "0": null, "-1": 1.69}, "formation_energy_with_fermi_level_in_mid_gap_eV": null, "growth_for_these_energies": {"favours_the_defect": "most", "chemical_potentials_from_elements_at_0_K_eV": {"Se": 0.0, "As": -0.34}, "in_equilibrium_with": ["the phases into which the crystal would decompose, in its place", "elemental Se", "solid As₂Se₃ from the Materials Project"]}, "opposite_growth": {"chemical_potentials_from_elements_at_0_K_eV": {"Se": -0.23, "As": 0.0}, "in_equilibrium_with": ["the phases into which the crystal would decompose, in its place", "elemental As", "solid As₂Se₃ from the Materials Project"], "adds_to_formation_energy_eV": 0.57}, "unpaired_electrons": {"+1": 0, "0": 1, "-1": 0}}, "structure": {"cell": {"a": 4.043, "b": 11.41, "c": 12.851, "alpha": 108.5, "beta": 92.4, "gamma": 102.27}, "sites": [["In", "2i", 0.0411, 0.1721, 0.1185], ["In", "2i", 0.2369, 0.6769, 0.2775], ["In", "2i", 0.347, 0.6409, 0.6429], ["As", "2i", 0.1261, 0.0899, 0.7663], ["Se", "2i", 0.0459, 0.192, 0.3383], ["Se", "2i", 0.2651, 0.5461, 0.4054], ["Se", "2i", 0.2572, 0.9506, 0.0939], ["Se", "2i", 0.2898, 0.3358, 0.8579], ["Se", "2i", 0.2704, 0.9144, 0.3806], ["Se", "2i", 0.3694, 0.6657, 0.8599]], "relaxed_in": "r²SCAN+rVV10", "starting_structure": "a calculated one from the Alexandria database"}, "ground_state": {"method": "r²SCAN+rVV10", "program": "our DFT code", "energy_above_hull_meV_per_atom": 35, "magnetic_order": "none"}, "notes_on_the_results": {"notes": ["Aligned by the mean electrostatic potential, HSE06's valence-band top lies 0.20 eV below r²SCAN+rVV10's, and its conduction-band bottom 0.18 eV above r²SCAN+rVV10's, whose gap is 1.04 eV with the supercell's settings. Unless it is said below, a deep level stays put while those edges move, so its depth changes by that edge's shift.", "The charges' crossing (+1/−1) lies 0.78 eV above the valence-band top.", "At a charge of +1, it has 4 Se at 2.37 to 2.88 Å, where As had 4 Se at 2.41 to 2.98 Å. At a charge of −1, it has 3 Se at 2.35 to 2.84 Å, where As had 3 Se at 2.41 to 2.60 Å (of which 1 Se is now 3.52 Å away), and lies 0.3 Å off the site, and one Se atom has moved 0.8 Å away from the defect's site. At a charge of 0 the defect has the localised electron. 29% of its orbital is on one Se, with 42% in all on three more Se, up to 6.2 Å away. The first Se's 2 bonds to Se, of 2.37 to 2.53 Å, shorten by between 0.03 and 0.08 Å. Another bond of 2.61 Å, between two Se, lengthens by 0.47 Å.", "These energies put the crystal 35 meV per atom above its competing phases of other formulas, so it is taken as level with them, which narrows the chemical potentials' range or fixes them.", "The following capture's numbers are only for information, and aren't settled, since the energy of one of its two charges isn't. At a charge of 0 the defect can capture a hole from the valence-band top, which frees 0.63 eV. The atoms then move, by 6.6 amu^½ Å in mass-weighted distance, and give 0.43 eV to phonons, so the emission peaks at 0.21 eV. Of that relaxation, 0.07 eV is the correction for the cell's size, mostly for the ions' polarisation beyond it. The motion and its forces are only those within the cell. By the forces that set off that motion, the phonons' mean energy is 11 meV, and so the Huang–Rhys factor is 40. That makes the band 0.16 eV wide at half its height in the cold, and 0.35 eV at 300 K. The two states' parabolas cross 0.03 eV up, which is the classical barrier to capture without light. Any error in HSE06's gap passes into these energies.", "At a charge of 0 the electron is loosely trapped. In our tests such ones came out up to 1.1 eV deeper than in HSE06, so that charge's energy and levels aren't settled. That charge may be the lowest in mid-gap, so the energy there isn't settled.", "These numbers aren't settled, and are only for information. The charges that came out stable are +1, 0 and −1. With the Fermi level at the valence-band top, the formation energy came out at 0.77 eV at a charge of 0. A localised carrier's energy is from an orbital of the distorted cell without it, and moves with its band edge from r²SCAN to HSE06. Counted from the valence-band top, the runs put the level (+1/0) at 0.63 eV and the level (0/−1) at 0.92 eV. In mid-gap the formation energy came out at 0.77 eV.", "The remaining notes are on the crystal's structure and ground state.", "The crystal's relaxation moved far from the starting structure.", "The crystal's strongest bonds, judged by their lengths, formed layers before its relaxation, and now form a three-dimensional network.", "At its size, the gap in r²SCAN+rVV10 is typically 20 to 40% too narrow, by our tests, and can be under half the real one."]}, "run_times": {"this_property": ["Our DFT code, r²SCAN single point, 2 runs (20 atoms): 23 s (20 k-points) and 40 s (90 k-points) on 4 vCPUs.", "Our DFT code, r²SCAN single point with band energies, 3 runs (20 atoms, 20 k-points): from 16 s (bands at 30 k-points) to 25 s (bands at 75 k-points) on 16 vCPUs, summing to 66 s.", "Our DFT code, r²SCAN single point with band energies, 2 runs (20 atoms): 33 s (48 k-points, bands at 4 k-points) and 1.9 min (20 k-points, bands at 61 k-points) on 4 vCPUs.", "Our DFT code, HSE06 single point with band energies (20 atoms, 24 k-points, bands at 6 k-points): 3.7 min on 32 vCPUs (AMD EPYC).", "Our DFT code, r²SCAN DFPT Γ-point phonons, permittivity and Born charges with their ground state (20 atoms, 32 k-points, further k-points of its own for the field's response): 5.3 min on 16 vCPUs (Intel Xeon).", "pydefect, finite-size charge corrections, 13 runs: 2 to 3 s each on 4 vCPUs, summing to 28 s.", "Its runs, timed or not, include those on the perfect crystal, and any on an element, but not those behind its hull of competing phases."]}}